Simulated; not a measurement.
{"formula": "SrYAgSe3", "space_group": "P2_1/m", "property": "phonon spectrum", "method": {"name": "harmonic phonons by finite displacements in r²SCAN+rVV10", "program": "The DFT code for the forces and phonopy 4.13 for the interpolation, with our own scripts for the force constants and sums", "known_error": "In our tests of r²SCAN on insulators without moments, the highest optical frequency at Γ, without any longitudinal shift, was typically 1.3% from the measured one (91 crystals) and the entropy at 298 K 1.2% (62), with nine in ten within about 6 and 4%, but one soft polar mode was 30% too low."}, "notes": ["The force constants are from frozen waves at 8 distinct wavevectors, on a superlattice that is at least 8 Å across.", "The LO–TO splitting is from Born charges and ε∞ found by perturbation theory with r²SCAN.", "The optical frequencies at Γ are without the shift of the longitudinal modes.", "On a superlattice under 10 Å across the displacements may be off by 5% or more, since it has few of the long waves on which they rest.", "The sums over the modes are given whether or not the crystal survives to each temperature, and leave out anharmonicity and thermal expansion.", "An instability between the calculated wavevectors could be missed, as could a weak one to a uniform strain.", "The Debye temperature is that of a Debye spectrum with the same mean frequency, and can lie far from the usual one, which rests on the sound waves.", "The dispersion's lines are in the reciprocal axes of the conventional cell, and run from Γ up to the wave that doubles the primitive cell. A point with * is interpolated, which is least sure for the lowest branches, and can make a real mode imaginary. At ζ = 0 the longitudinal modes have their shift for that direction. On a superlattice under 10 Å across, a low mode with * can be off by half or more, as one was in our test of HfVGe.", "Wavevectors q are in the reciprocal axes of the conventional cell.", "The remaining notes are on the crystal's structure and ground state.", "r²SCAN+rVV10 puts Cu's and Ag's filled d levels too high, so such a compound's gap is typically 0.6 to 1.1 eV too narrow, and can close."], "caution": "The crystal's structure or ground state is in some doubt; see the notes after the results.", "values": {"has_imaginary_modes": false, "highest_frequency_cm-1": 229, "optical_frequencies_at_gamma_cm-1": [46, 50, 55, 61, 66, 79, 84, 88, 96, 101, 106, 108, 115, 124, 125, 130, 131, 132, 134, 137, 150, 152, 153, 155, 156, 159, 161, 171, 179, 179, 184, 200, 203], "highest_longitudinal_frequency_at_gamma_cm-1": 228, "frequencies_at_zone_boundary_cm-1": {"q = (1/2, 0, 1/2)": [23, 40, 50, 56, 62, 69, 71, 74, 76, 79, 84, 93, 99, 101, 108, 111, 117, 120, 124, 130, 133, 136, 139, 145, 150, 155, 155, 157, 157, 162, 177, 177, 185, 191, 211, 229], "q = (0, 0, 1/2)": [29, 36, 37, 38, 55, 60, 63, 68, 73, 83, 86, 91, 101, 105, 108, 108, 124, 129, 130, 132, 134, 140, 142, 146, 148, 151, 159, 159, 161, 162, 171, 181, 195, 197, 207, 214], "q = (1/2, 0, 0)": [34, 40, 40, 43, 57, 73, 75, 76, 76, 79, 84, 92, 95, 99, 105, 108, 119, 120, 124, 134, 137, 138, 141, 150, 152, 154, 156, 157, 162, 165, 172, 174, 187, 194, 205, 226], "q = (0, 1/2, 0)": [48, 48, 60, 60, 77, 77, 84, 84, 88, 88, 96, 96, 101, 101, 110, 110, 128, 128, 140, 140, 149, 149, 153, 153, 159, 159, 164, 164, 166, 166, 174, 174, 177, 177, 199, 199], "q = (0, 1/2, 1/2)": [49, 49, 59, 59, 78, 78, 84, 84, 86, 86, 99, 99, 102, 102, 108, 108, 128, 128, 137, 137, 148, 148, 153, 153, 158, 158, 161, 161, 167, 167, 173, 173, 180, 180, 202, 202], "q = (1/2, 1/2, 1/2)": [49, 49, 58, 58, 77, 77, 85, 85, 90, 90, 97, 97, 104, 104, 123, 123, 126, 126, 133, 133, 149, 149, 153, 153, 158, 158, 163, 163, 166, 166, 174, 174, 177, 177, 196, 196], "q = (1/2, 1/2, 0)": [49, 49, 60, 60, 74, 74, 85, 85, 88, 88, 98, 98, 105, 105, 123, 123, 124, 124, 136, 136, 147, 147, 152, 152, 157, 157, 162, 162, 167, 167, 175, 175, 177, 177, 194, 194]}, "dispersion_cm-1": {"(ζ, 0, 0)": {"ζ = 0": [0, 0, 0, 47, 50, 55, 61, 66, 80, 84, 88, 96, 101, 106, 108, 115, 124, 130, 131, 131, 134, 137, 146, 150, 152, 154, 156, 159, 161, 163, 172, 179, 184, 190, 200, 224], "ζ = 1/4*": [21, 26, 29, 46, 55, 58, 70, 70, 76, 82, 88, 94, 98, 103, 105, 111, 124, 124, 129, 134, 136, 137, 142, 151, 153, 153, 155, 157, 160, 166, 171, 178, 185, 193, 203, 225], "ζ = 1/2": [34, 40, 40, 43, 57, 73, 75, 76, 76, 79, 84, 92, 95, 99, 105, 108, 119, 120, 124, 134, 137, 138, 141, 150, 152, 154, 156, 157, 162, 165, 172, 174, 187, 194, 205, 226]}, "(0, ζ, 0)": {"ζ = 0": [0, 0, 0, 46, 50, 55, 61, 66, 79, 84, 88, 96, 101, 106, 108, 115, 125, 128, 131, 132, 132, 134, 137, 150, 152, 153, 155, 159, 161, 171, 179, 179, 184, 200, 203, 220], "ζ = 1/4*": [40, 43, 51, 57, 64, 68, 73, 83, 85, 93, 95, 102, 104, 108, 108, 115, 117, 121, 135, 136, 140, 142, 146, 149, 154, 155, 157, 158, 169, 174, 174, 178, 182, 183, 187, 217], "ζ = 1/2": [48, 48, 60, 60, 77, 77, 84, 84, 88, 88, 96, 96, 101, 101, 110, 110, 128, 128, 140, 140, 149, 149, 153, 153, 159, 159, 164, 164, 166, 166, 174, 174, 177, 177, 199, 199]}, "(0, 0, ζ)": {"ζ = 0": [0, 0, 0, 46, 50, 55, 61, 66, 79, 84, 88, 100, 101, 106, 108, 115, 124, 127, 130, 131, 134, 137, 143, 150, 152, 154, 156, 159, 161, 165, 174, 179, 184, 196, 200, 224], "ζ = 1/4*": [18, 20, 36, 41, 50, 54, 63, 67, 77, 83, 85, 101, 101, 103, 108, 112, 124, 128, 130, 131, 134, 138, 141, 149, 151, 151, 157, 160, 161, 163, 172, 180, 191, 197, 201, 220], "ζ = 1/2": [29, 36, 37, 38, 55, 60, 63, 68, 73, 83, 86, 91, 101, 105, 108, 108, 124, 129, 130, 132, 134, 140, 142, 146, 148, 151, 159, 159, 161, 162, 171, 181, 195, 197, 207, 214]}}, "density_of_states": {"bin_width_cm-1": 20, "percent_of_modes": [0, 2, 9, 9, 14, 10, 14, 17, 15, 6, 3, 0]}, "mean_frequency_cm-1": 124, "mean_frequency_by_element_cm-1": {"Ag": 92, "Sr": 104, "Y": 142, "Se": 135}, "debye_temperature_of_the_mean_frequency_K": 237, "widest_gap_cm-1": 0, "zero_point_energy_meV_per_atom": 23.0, "vibrational_free_energy_meV_per_atom": {"50 K": 22, "100 K": 16, "200 K": -9, "298 K": -45, "600 K": -201, "1000 K": -468}, "vibrational_entropy_J_per_K_mol_atoms": {"50 K": 5.7, "100 K": 16.1, "200 K": 30.9, "298 K": 40.4, "600 K": 57.5, "1000 K": 70.2}, "isochoric_heat_capacity_J_per_K_mol_atoms": {"50 K": 10.5, "100 K": 19.0, "200 K": 23.2, "298 K": 24.1, "600 K": 24.7, "1000 K": 24.9}, "isochoric_specific_heat_at_298_K_J_per_g_K": 0.278, "mean_on_site_force_constant_N_per_m": {"Ag": 67, "Sr": 62, "Y": 119, "Se": 92}, "rms_displacement_along_one_axis_at_298_K_Å": {"Ag": 0.13, "Sr": 0.107, "Y": 0.09, "Se": 0.098}, "rms_displacement_along_one_axis_at_0_K_Å": {"Ag": 0.047, "Sr": 0.045, "Y": 0.04, "Se": 0.043}, "rms_displacement_by_axis_at_298_K_Å": {"Ag": {"a": 0.151, "b": 0.122, "c": 0.116}, "Sr": {"a": 0.106, "b": 0.093, "c": 0.114}, "Y": {"a": 0.092, "b": 0.083, "c": 0.096}, "Se": {"a": 0.102, "b": 0.093, "c": 0.096}}}, "structure": {"cell": {"a": 8.379, "b": 4.149, "c": 9.244, "beta": 104.37}, "sites": [["Ag", "2e", 0.0893, 0.25, 0.0845], ["Sr", "2e", 0.2002, 0.25, 0.7439], ["Y", "2e", 0.6772, 0.25, 0.6649], ["Se", "2e", 0.0963, 0.25, 0.3713], ["Se", "2e", 0.5617, 0.25, 0.3439], ["Se", "2e", 0.7388, 0.25, 0.9836]], "relaxed_in": "r²SCAN+rVV10", "starting_structure": "a calculated one from the Open Quantum Materials Database"}, "ground_state": {"method": "r²SCAN+rVV10", "program": "dft", "energy_above_hull_meV_per_atom": 0, "magnetic_order": "none"}, "notes_on_the_results": {"notes": ["The zone's boundary is listed only where a wave doubles the cell. The softest mode there has 43% of its kinetic energy on Se, 40% on Ag and 13% on Y.", "The spectrum has no gap wider than 6 cm⁻¹.", "The remaining notes are on the crystal's structure and ground state.", "The crystal's relaxation moved far from the starting structure."]}, "run_times": {"this_property": ["r²SCAN+rVV10 single point (12 atoms, 96 k-points): 38 s on 4 vCPUs (Intel Xeon).", "r²SCAN+rVV10 single point, 96 runs: from 10 s (12 atoms, 96 k-points) to 1.8 min (24 atoms, 48 k-points) on 16 vCPUs, summing to 67 min.", "r²SCAN DFPT permittivity and Born charges with their ground state (12 atoms, 72 k-points, further k-points of its own for the field's response): 92 s on 16 vCPUs (AMD EPYC).", "phonopy, phonon spectrum and thermal properties from given force constants (12 atoms): 2 s on 4 vCPUs (AMD EPYC).", "phonopy, phonon density of states from given force constants (12 atoms): 2 s on 4 vCPUs (AMD EPYC).", "phonopy, phonon dispersion from given force constants (12 atoms): 2 s on 4 vCPUs (AMD EPYC).", "Together these used 18 vCPU-hours."]}}